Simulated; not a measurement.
{"formula": "La2BiCuS5", "space_group": "Pnma", "property": "infrared spectrum", "method": {"name": "r²SCAN, from the harmonic vibrations at Γ and the Born charges", "program": "dft", "known_error": "In our tests of r²SCAN on 200 measured infrared and Raman lines of 41 crystals, half of the frequencies were within 1.6% and nine in ten within 7%, soft ones worst, but no intensity was compared with a measurement."}, "notes": ["By symmetry, the optical modes are 18Ag + 9B1g + 18B2g + 9B3g, seen in Raman spectra alone; 17B1u + 8B2u + 17B3u, seen in infrared spectra alone; and 9Au, seen in neither.", "Only a few kinds of bond are examined in naming a mode's motion, so it may also stretch others.", "The lines are at their harmonic, transverse frequencies. Stability away from Γ wasn't calculated. Intensities are areas, averaged over directions and for a mole of the formula as it's written. A relative one has the largest as 100, and is null where symmetry forbids the line. Brackets give the direction of the field that is absorbed. Only the main shares of the kinetic energy are given.", "The values leave out spin–orbit coupling.", "The remaining notes are on the crystal's structure and ground state.", "r²SCAN puts Cu's and Ag's filled d levels too high, so such a compound's gap is typically 0.6 to 1.1 eV too narrow, and can close."], "values": {"infrared_active_lines": 42, "strongest_line_cm-1": 164, "its_intensity_km_per_mol": 1081, "total_intensity_km_per_mol": 5297, "highest_polar_longitudinal_frequency_cm-1": 318, "lines": [{"frequency_cm-1": 32, "symmetry": "B1g", "relative_intensity": null, "raman_active": true, "kinetic_energy": "Bi 37%, Cu 31%, La 18%"}, {"frequency_cm-1": 37, "symmetry": "B1u (∥ c)", "relative_intensity": 0, "raman_active": false, "kinetic_energy": "La 44%, Bi 24%, Cu 17%"}, {"frequency_cm-1": 40, "symmetry": "B3g", "relative_intensity": null, "raman_active": true, "kinetic_energy": "Cu 49%, Bi 32%"}, {"frequency_cm-1": 41, "symmetry": "B3u (∥ a)", "relative_intensity": 0, "raman_active": false, "kinetic_energy": "Bi 36%, La 35%, S 19%"}, {"frequency_cm-1": 42, "symmetry": "Au", "relative_intensity": null, "raman_active": false, "kinetic_energy": "Bi 89%"}, {"frequency_cm-1": 43, "symmetry": "Ag", "relative_intensity": null, "raman_active": true, "kinetic_energy": "La 49%, Bi 33%"}, {"frequency_cm-1": 46, "symmetry": "B3g", "relative_intensity": null, "raman_active": true, "kinetic_energy": "Bi 62%, Cu 22%"}, {"frequency_cm-1": 47, "symmetry": "B1g", "relative_intensity": null, "raman_active": true, "kinetic_energy": "Bi 54%, Cu 33%"}, {"frequency_cm-1": 50, "symmetry": "Au", "relative_intensity": null, "raman_active": false, "kinetic_energy": "Cu 55%, La 24%, S 18%"}, {"frequency_cm-1": 52, "symmetry": "B1u (∥ c)", "relative_intensity": 0, "raman_active": false, "kinetic_energy": "La 34%, Cu 30%, Bi 19%"}, {"frequency_cm-1": 52, "symmetry": "B2u (∥ b)", "relative_intensity": 4, "raman_active": false, "kinetic_energy": "Bi 63%, La 16%"}, {"frequency_cm-1": 52, "symmetry": "B2g", "relative_intensity": null, "raman_active": true, "kinetic_energy": "La 59%, Bi 32%"}, {"frequency_cm-1": 52, "symmetry": "Ag", "relative_intensity": null, "raman_active": true, "kinetic_energy": "Bi 45%, La 24%, S 20%"}, {"frequency_cm-1": 58, "symmetry": "B3u (∥ a)", "relative_intensity": 0, "raman_active": false, "kinetic_energy": "La 44%, Cu 36%"}, {"frequency_cm-1": 60, "symmetry": "Ag", "relative_intensity": null, "raman_active": true, "kinetic_energy": "Cu 35%, La 28%, Bi 28%"}, {"frequency_cm-1": 61, "symmetry": "B2u (∥ b)", "relative_intensity": 0, "raman_active": false, "kinetic_energy": "Cu 47%, La 34%, S 15%"}, {"frequency_cm-1": 61, "symmetry": "B2g", "relative_intensity": null, "raman_active": true, "kinetic_energy": "Cu 57%, Bi 30%"}, {"frequency_cm-1": 66, "symmetry": "B1g", "relative_intensity": null, "raman_active": true, "kinetic_energy": "La 69%"}, {"frequency_cm-1": 67, "symmetry": "Ag", "relative_intensity": null, "raman_active": true, "kinetic_energy": "La 54%, Bi 30%"}, {"frequency_cm-1": 69, "symmetry": "Au", "relative_intensity": null, "raman_active": false, "kinetic_energy": "La 84%"}, {"frequency_cm-1": 73, "symmetry": "B2g", "relative_intensity": null, "raman_active": true, "kinetic_energy": "Bi 51%, Cu 30%"}, {"frequency_cm-1": 73, "symmetry": "B1u (∥ c)", "relative_intensity": 0, "raman_active": false, "kinetic_energy": "Cu 50%, Bi 26%, S 17%"}, {"frequency_cm-1": 74, "symmetry": "B3g", "relative_intensity": null, "raman_active": true, "kinetic_energy": "La 87%"}, {"frequency_cm-1": 75, "symmetry": "B3u (∥ a)", "relative_intensity": 4, "raman_active": false, "kinetic_energy": "Cu 44%, La 19%, Bi 19%"}, {"frequency_cm-1": 76, "symmetry": "Ag", "relative_intensity": null, "raman_active": true, "kinetic_energy": "Cu 62%, La 21%"}, {"frequency_cm-1": 80, "symmetry": "B2g", "relative_intensity": null, "raman_active": true, "kinetic_energy": "La 45%, Bi 31%, S 19%"}, {"frequency_cm-1": 83, "symmetry": "Au", "relative_intensity": null, "raman_active": false, "kinetic_energy": "La 65%, Cu 26%"}, {"frequency_cm-1": 83, "symmetry": "B3g", "relative_intensity": null, "raman_active": true, "kinetic_energy": "La 82%"}, {"frequency_cm-1": 86, "symmetry": "B3u (∥ a)", "relative_intensity": 1, "raman_active": false, "kinetic_energy": "Cu 29%, Bi 27%, S 23%"}, {"frequency_cm-1": 89, "symmetry": "B2u (∥ b)", "relative_intensity": 2, "raman_active": false, "kinetic_energy": "La 82%"}, {"frequency_cm-1": 91, "symmetry": "B1u (∥ c)", "relative_intensity": 2, "raman_active": false, "kinetic_energy": "Bi 50%, Cu 20%, La 17%"}, {"frequency_cm-1": 91, "symmetry": "B1g", "relative_intensity": null, "raman_active": true, "kinetic_energy": "La 93%"}, {"frequency_cm-1": 92, "symmetry": "B3u (∥ a)", "relative_intensity": 0, "raman_active": false, "kinetic_energy": "La 69%, Bi 21%"}, {"frequency_cm-1": 93, "symmetry": "B2g", "relative_intensity": null, "raman_active": true, "kinetic_energy": "La 40%, Cu 31%, S 17%"}, {"frequency_cm-1": 98, "symmetry": "B2g", "relative_intensity": null, "raman_active": true, "kinetic_energy": "La 36%, S 29%, Cu 27%"}, {"frequency_cm-1": 100, "symmetry": "B1u (∥ c)", "relative_intensity": 3, "raman_active": false, "kinetic_energy": "La 70%, S 27%"}, {"frequency_cm-1": 102, "symmetry": "B3u (∥ a)", "relative_intensity": 16, "raman_active": false, "kinetic_energy": "S 39%, La 27%, Cu 22%"}, {"frequency_cm-1": 114, "symmetry": "Ag", "relative_intensity": null, "raman_active": true, "kinetic_energy": "La 44%, Cu 33%, S 16%"}, {"frequency_cm-1": 119, "symmetry": "B1u (∥ c)", "relative_intensity": 3, "raman_active": false, "kinetic_energy": "La 66%, S 24%"}, {"frequency_cm-1": 123, "symmetry": "B1u (∥ c)", "relative_intensity": 14, "raman_active": false, "kinetic_energy": "La 47%, Cu 26%, S 16%"}, {"frequency_cm-1": 125, "symmetry": "B3u (∥ a)", "relative_intensity": 24, "raman_active": false, "kinetic_energy": "La 58%, S 32%"}, {"frequency_cm-1": 125, "symmetry": "Ag", "relative_intensity": null, "raman_active": true, "kinetic_energy": "S 39%, La 32%, Cu 18%"}, {"frequency_cm-1": 129, "symmetry": "Ag", "relative_intensity": null, "raman_active": true, "kinetic_energy": "La 66%, S 27%"}, {"frequency_cm-1": 131, "symmetry": "B2g", "relative_intensity": null, "raman_active": true, "kinetic_energy": "La 71%, Cu 15%"}, {"frequency_cm-1": 132, "symmetry": "B2g", "relative_intensity": null, "raman_active": true, "kinetic_energy": "La 78%, S 18%"}, {"frequency_cm-1": 141, "symmetry": "B3u (∥ a)", "relative_intensity": 7, "raman_active": false, "kinetic_energy": "S 35%, La 34%, Bi 19%"}, {"frequency_cm-1": 142, "symmetry": "Ag", "relative_intensity": null, "raman_active": true, "kinetic_energy": "La 55%, S 23%, Bi 21%"}, {"frequency_cm-1": 143, "symmetry": "B2g", "relative_intensity": null, "raman_active": true, "kinetic_energy": "S 65%, La 21%"}, {"frequency_cm-1": 147, "symmetry": "B1u (∥ c)", "relative_intensity": 0, "raman_active": false, "kinetic_energy": "S 52%, La 25%, Cu 18%"}, {"frequency_cm-1": 158, "symmetry": "Au", "relative_intensity": null, "raman_active": false, "kinetic_energy": "S 92%"}, {"frequency_cm-1": 163, "symmetry": "B3u (∥ a)", "relative_intensity": 74, "raman_active": false, "kinetic_energy": "S 74%, La 17%"}, {"frequency_cm-1": 164, "symmetry": "B2u (∥ b)", "relative_intensity": 100, "raman_active": false, "kinetic_energy": "S 83%"}, {"frequency_cm-1": 166, "symmetry": "B1u (∥ c)", "relative_intensity": 40, "raman_active": false, "kinetic_energy": "S 84%"}, {"frequency_cm-1": 171, "symmetry": "B1u (∥ c)", "relative_intensity": 1, "raman_active": false, "kinetic_energy": "S 77%, La 18%"}, {"frequency_cm-1": 175, "symmetry": "Ag", "relative_intensity": null, "raman_active": true, "kinetic_energy": "S 86%"}, {"frequency_cm-1": 180, "symmetry": "B1g", "relative_intensity": null, "raman_active": true, "kinetic_energy": "S 88%"}, {"frequency_cm-1": 184, "symmetry": "B2g", "relative_intensity": null, "raman_active": true, "kinetic_energy": "S 89%"}, {"frequency_cm-1": 186, "symmetry": "B3g", "relative_intensity": null, "raman_active": true, "kinetic_energy": "S 89%"}, {"frequency_cm-1": 189, "symmetry": "Au", "relative_intensity": null, "raman_active": false, "kinetic_energy": "S 94%"}, {"frequency_cm-1": 189, "symmetry": "B3g", "relative_intensity": null, "raman_active": true, "kinetic_energy": "S 94%"}, {"frequency_cm-1": 190, "symmetry": "B2u (∥ b)", "relative_intensity": 52, "raman_active": false, "kinetic_energy": "S 87%"}, {"frequency_cm-1": 190, "symmetry": "B1g", "relative_intensity": null, "raman_active": true, "kinetic_energy": "S 99%"}, {"frequency_cm-1": 193, "symmetry": "B2u (∥ b)", "relative_intensity": 5, "raman_active": false, "kinetic_energy": "S 99%"}, {"frequency_cm-1": 193, "symmetry": "B3u (∥ a)", "relative_intensity": 15, "raman_active": false, "kinetic_energy": "S 87%"}, {"frequency_cm-1": 195, "symmetry": "B1u (∥ c)", "relative_intensity": 67, "raman_active": false, "kinetic_energy": "S 84%"}, {"frequency_cm-1": 197, "symmetry": "Au", "relative_intensity": null, "raman_active": false, "kinetic_energy": "S 88%"}, {"frequency_cm-1": 198, "symmetry": "Ag", "relative_intensity": null, "raman_active": true, "kinetic_energy": "S 93%"}, {"frequency_cm-1": 198, "symmetry": "B2g", "relative_intensity": null, "raman_active": true, "kinetic_energy": "S 92%"}, {"frequency_cm-1": 200, "symmetry": "B3g", "relative_intensity": null, "raman_active": true, "kinetic_energy": "S 98%"}, {"frequency_cm-1": 200, "symmetry": "B3u (∥ a)", "relative_intensity": 14, "raman_active": false, "kinetic_energy": "S 79%"}, {"frequency_cm-1": 203, "symmetry": "B1g", "relative_intensity": null, "raman_active": true, "kinetic_energy": "S 93%"}, {"frequency_cm-1": 205, "symmetry": "B1u (∥ c)", "relative_intensity": 7, "raman_active": false, "kinetic_energy": "S 87%"}, {"frequency_cm-1": 217, "symmetry": "Ag", "relative_intensity": null, "raman_active": true, "kinetic_energy": "S 93%"}, {"frequency_cm-1": 217, "symmetry": "B3u (∥ a)", "relative_intensity": 10, "raman_active": false, "kinetic_energy": "S 93%"}, {"frequency_cm-1": 218, "symmetry": "B2g", "relative_intensity": null, "raman_active": true, "kinetic_energy": "S 96%"}, {"frequency_cm-1": 226, "symmetry": "Au", "relative_intensity": null, "raman_active": false, "kinetic_energy": "S 85%", "motion": "stretches Cu–S"}, {"frequency_cm-1": 227, "symmetry": "B2u (∥ b)", "relative_intensity": 9, "raman_active": false, "kinetic_energy": "S 84%", "motion": "stretches Cu–S"}, {"frequency_cm-1": 229, "symmetry": "Ag", "relative_intensity": null, "raman_active": true, "kinetic_energy": "S 95%"}, {"frequency_cm-1": 231, "symmetry": "B3u (∥ a)", "relative_intensity": 0, "raman_active": false, "kinetic_energy": "S 94%"}, {"frequency_cm-1": 234, "symmetry": "Ag", "relative_intensity": null, "raman_active": true, "kinetic_energy": "S 90%"}, {"frequency_cm-1": 237, "symmetry": "B2g", "relative_intensity": null, "raman_active": true, "kinetic_energy": "S 83%"}, {"frequency_cm-1": 243, "symmetry": "B2u (∥ b)", "relative_intensity": 0, "raman_active": false, "kinetic_energy": "S 97%"}, {"frequency_cm-1": 243, "symmetry": "Au", "relative_intensity": null, "raman_active": false, "kinetic_energy": "S 97%"}, {"frequency_cm-1": 244, "symmetry": "B1g", "relative_intensity": null, "raman_active": true, "kinetic_energy": "S 93%"}, {"frequency_cm-1": 244, "symmetry": "B3g", "relative_intensity": null, "raman_active": true, "kinetic_energy": "S 96%"}, {"frequency_cm-1": 247, "symmetry": "B3g", "relative_intensity": null, "raman_active": true, "kinetic_energy": "S 86%", "motion": "stretches Cu–S"}, {"frequency_cm-1": 248, "symmetry": "B1g", "relative_intensity": null, "raman_active": true, "kinetic_energy": "S 89%", "motion": "stretches Cu–S"}, {"frequency_cm-1": 252, "symmetry": "B1u (∥ c)", "relative_intensity": 0, "raman_active": false, "kinetic_energy": "S 94%"}, {"frequency_cm-1": 258, "symmetry": "B3u (∥ a)", "relative_intensity": 1, "raman_active": false, "kinetic_energy": "S 85%"}, {"frequency_cm-1": 261, "symmetry": "B1u (∥ c)", "relative_intensity": 0, "raman_active": false, "kinetic_energy": "S 92%"}, {"frequency_cm-1": 261, "symmetry": "B2g", "relative_intensity": null, "raman_active": true, "kinetic_energy": "S 97%"}, {"frequency_cm-1": 262, "symmetry": "Ag", "relative_intensity": null, "raman_active": true, "kinetic_energy": "S 86%", "motion": "stretches Cu–S"}, {"frequency_cm-1": 269, "symmetry": "B1u (∥ c)", "relative_intensity": 4, "raman_active": false, "kinetic_energy": "S 94%"}, {"frequency_cm-1": 271, "symmetry": "B2g", "relative_intensity": null, "raman_active": true, "kinetic_energy": "S 94%"}, {"frequency_cm-1": 274, "symmetry": "Ag", "relative_intensity": null, "raman_active": true, "kinetic_energy": "S 96%"}, {"frequency_cm-1": 276, "symmetry": "B3u (∥ a)", "relative_intensity": 0, "raman_active": false, "kinetic_energy": "S 92%"}, {"frequency_cm-1": 281, "symmetry": "B2g", "relative_intensity": null, "raman_active": true, "kinetic_energy": "S 90%", "motion": "stretches Cu–S"}, {"frequency_cm-1": 282, "symmetry": "B1u (∥ c)", "relative_intensity": 4, "raman_active": false, "kinetic_energy": "S 93%"}, {"frequency_cm-1": 288, "symmetry": "B3u (∥ a)", "relative_intensity": 0, "raman_active": false, "kinetic_energy": "S 96%"}, {"frequency_cm-1": 293, "symmetry": "Ag", "relative_intensity": null, "raman_active": true, "kinetic_energy": "S 95%"}, {"frequency_cm-1": 299, "symmetry": "B2g", "relative_intensity": null, "raman_active": true, "kinetic_energy": "S 90%"}, {"frequency_cm-1": 314, "symmetry": "B3u (∥ a)", "relative_intensity": 3, "raman_active": false, "kinetic_energy": "S 93%", "motion": "stretches Cu–S"}, {"frequency_cm-1": 317, "symmetry": "Ag", "relative_intensity": null, "raman_active": true, "kinetic_energy": "S 94%", "motion": "stretches Cu–S"}, {"frequency_cm-1": 318, "symmetry": "B1u (∥ c)", "relative_intensity": 0, "raman_active": false, "kinetic_energy": "S 93%"}, {"frequency_cm-1": 323, "symmetry": "B2g", "relative_intensity": null, "raman_active": true, "kinetic_energy": "S 92%"}]}, "structure": {"cell": {"a": 12.06, "b": 3.998, "c": 17.075}, "sites": [["La", "4c", 0.0352, 0.25, 0.1733], ["La", "4c", 0.3741, 0.25, 0.0971], ["Bi", "4c", 0.2996, 0.25, 0.8629], ["Cu", "4c", 0.4099, 0.25, 0.4972], ["S", "4c", 0.0102, 0.25, 0.7017], ["S", "4c", 0.0854, 0.25, 0.9262], ["S", "4c", 0.106, 0.25, 0.4687], ["S", "4c", 0.2624, 0.25, 0.2655], ["S", "4c", 0.3087, 0.25, 0.6095]], "relaxed_in": "r²SCAN", "starting_structure": "a calculated one from the Materials Project"}, "ground_state": {"method": "r²SCAN", "program": "dft", "energy_above_hull_meV_per_atom": 0, "magnetic_order": "none"}, "notes_on_the_results": {"notes": ["The Born charges, as means over directions and each element's atoms, are 4.36 for La, 5.15 for Bi, 0.69 for Cu and −2.91 for S. A line's dipole needn't follow from the mean Born charges, since their principal values run from 3.39 to 4.92 for La, from 0.21 to 1.08 for Cu and from −3.79 to −1.54 for S."]}, "run_times": {"this_property": ["r²SCAN DFPT Γ-point phonons, permittivity and Born charges with their ground state (36 atoms, 32 k-points, further k-points of its own for the field's response): 15 s on one H100 GPU."]}}